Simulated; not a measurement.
{"formula": "RbBaSbSe4", "space_group": "P2_1/m", "property": "electric field gradients and quadrupole couplings", "method": {"name": "r²SCAN+rVV10", "program": "dft", "known_error": "In our tests on 74 crystals, 83 quadrupole couplings of various elements lay typically 10% from the measured ones, and within 25% four times in five, though small ones can be far off."}, "notes": ["The gradients are for atoms at rest. Vzz is the tensor's principal value of largest size. A coupling is the size of eQVzz/h, for the isotope's tabulated quadrupole moment Q (Stone, IAEA, INDC(NDS)-0833, 2021). A site's number counts its element's sites in the structure's order.", "Spin–orbit coupling is left out, which can move the gradients at and beside Sb. In our tests it moved some heavy elements' by next to nothing, and Bi's in Bi₂Se₃ by over half.", "The remaining notes are on the crystal's structure and ground state.", "The gap in r²SCAN+rVV10 is typically 20 to 30% too narrow, by our tests."], "caution": "Some of these results are doubtful; see the notes after them.", "structure": {"cell": {"a": 7.442, "b": 7.286, "c": 9.354, "beta": 107.61}, "sites": [["Rb", "2e", 0.2286, 0.25, 0.4323], ["Ba", "2e", 0.2639, 0.25, 0.9448], ["Sb", "2e", 0.7045, 0.25, 0.7999], ["Se", "2e", 0.8877, 0.25, 0.0715], ["Se", "2e", 0.9057, 0.25, 0.6335], ["Se", "4f", 0.4878, 0.5161, 0.7531]], "relaxed_in": "r²SCAN+rVV10", "starting_structure": "a calculated one from the Alexandria database"}, "values": {"sites": {"Rb": {"Vzz_1e21_V_per_m2": 1.86, "asymmetry": 0.85, "isotope": "87Rb", "quadrupole_coupling_size_MHz": 6.0, "highest_NQR_line_MHz": 3.34}, "Ba": {"Vzz_1e21_V_per_m2": -5.42, "asymmetry": 0.45, "isotope": "137Ba", "quadrupole_coupling_size_MHz": 30.9, "highest_NQR_line_MHz": 16.0}, "Sb": {"Vzz_1e21_V_per_m2": 3.21, "asymmetry": 0.28, "Vzz_axis": "towards a neighbouring Se", "isotope": "121Sb", "quadrupole_coupling_size_MHz": 42.1, "highest_NQR_line_MHz": 12.4}, "Se1": {"Vzz_1e21_V_per_m2": 42.4, "asymmetry": 0.03}, "Se2": {"Vzz_1e21_V_per_m2": 46.0, "asymmetry": 0.02}, "Se3": {"Vzz_1e21_V_per_m2": 44.6, "asymmetry": 0.02}}}, "ground_state": {"method": "r²SCAN+rVV10", "program": "dft", "energy_above_hull_meV_per_atom": 13, "magnetic_order": "none"}, "notes_on_the_results": {"notes": ["By Löwdin's projections, Sb's p orbital along the axis of Vzz holds 0.87 electrons, and the two across it 0.88 each on average. These counts move charge from anions to cations, so they compare only between sites with like neighbours, and to about 0.03 electron. In our tests an imbalance of under 0.2 electron followed the gradient poorly.", "Where the asymmetry is near 1, Vzz's sign and axis say little."]}, "run_times": {"this_property": ["r²SCAN+rVV10 single point with electric field gradients (14 atoms, 90 k-points): 16 s on 16 vCPUs (Intel Xeon).", "r²SCAN+rVV10 single point (14 atoms, 90 k-points): 27 s on 16 vCPUs (Intel Xeon).", "Together these used 11 vCPU-minutes."]}}